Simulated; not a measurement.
{"title": "Selective deposition: Hf(NMe₂)₄ [tetrakis(dimethylamido)hafnium] on a layer of the inhibitor aniline on amorphous HfO₂ with 6.7 OH per nm²", "layer": {"each_molecule_binds_by": "aniline + OH* → C₆H₆N* + H₂O", "molecules_in_the_full_cell": 5, "molecules_per_nm2": 4.2, "note": "The layer is taken as given here, whether or not it would form and last at a process's temperature."}, "notation": "A star marks what is bound to the surface, and an inhibitor's group is written as its formula in square brackets.", "series": [{"series": "Selective deposition: Hf(NMe₂)₄ [tetrakis(dimethylamido)hafnium] on a layer of aniline on each surface", "what_changes": "the surface"}, {"series": "Selective deposition: each precursor on a layer of aniline on amorphous HfO₂ with 6.7 OH per nm²", "what_changes": "the precursor"}, {"series": "Selective deposition: Hf(NMe₂)₄ [tetrakis(dimethylamido)hafnium] on a layer of each inhibitor on amorphous HfO₂ with 6.7 OH per nm²", "what_changes": "the inhibitor"}], "method": {"slab": "The slab was cut from a glass that the learned potential PET-MAD-S 1.6 quenched from the melt, and that r²SCAN+rVV10 relaxed to zero stress. Its lower part is held, and carries three split water molecules. That potential placed the water, and annealed the slab, and r²SCAN+rVV10 then chose among several forms. Learned potentials proposed the layer's packing. For this record DFT relaxed all but the 49 held atoms of the slab's 160 (Hf₂₈C₃₀H₃₉N₅O₅₈), in a periodic cell of 11.05 by 10.82 Å at 92° (1.19 nm²) that is 35 Å high. Those atoms and that height are the full layer's.", "dft": "Plane-wave PAW DFT, with a cutoff of 540 eV (around which the plane waves fade out), the Γ point alone, Gaussian smearing of 0.01 eV and a dipole correction. Each gas is one molecule in a box, at the same cutoff. Structures were converged on r²SCAN+rVV10's own forces, to 0.05 eV/Å, or at worst 0.1, unless a doubt says otherwise, by our optimiser, in which a learned potential only chooses the next point. Each energy is then a single point with a search for lower electronic states, magnetic ones included. The values in HSE06-D3(BJ), optB88-vdW, rev-vdW-DF2 and ωB97M-V are such single points on r²SCAN+rVV10's structures, and not those methods' own minima or saddles.", "search": "The structures were proposed by the potential PET-MAD (PET-MAD-S 1.6, learned from r²SCAN without spin), with D3(BJ) added. For binding, the whole precursor was dropped on the layer from up to 28 starts, and the lowest were briefly annealed with the layer. A reaction's own start counts as bound too, unless the potential's way in to it has a hump that would hinder it. A lower start behind such a hump is noted, or listed as a reaction if it binds by over 1.8 eV. Each search's energies count from the lowest, in DFT, of a few forms of the layer alone, among them any lower one that it had itself made. These reactions were searched, unless a note says otherwise: the sort that is fastest on the clean face and up to two others, at the roomiest places that the layer leaves, and the likeliest of a few sorts of attack on the inhibitor. For each, the precursor was lowered into the layer from up to 28 starts, held with its bonds half made, and annealed. The lowest structures were climbed to saddles, or scanned along those bonds. Where the top was low, the precursor was also drawn back out by stages, to look for a higher point on its way in. DFT then converged the best path's top and its products, but didn't follow the path between them. A saddle has a negative curvature in DFT along the reacting bonds, and may have soft unstable motions besides. Where none was reached, the top is a structure that springs held, without the springs' energy, which can lie above or below the true saddle. Where the way in has a top too, the values are for the one whose free energy at 500 K is estimated to be higher, and each rate takes whichever is higher by its own method and temperature. A second learned potential also annealed some of the best structures, and its structure is used where DFT found that clearly lower. A lower pose or path, or another reaction altogether, may exist.", "states": "All of these are r²SCAN+rVV10's, unless a key names another method. An atom's number is its place in the cell, and a bonded neighbour is any atom within about 1.3 times the sum of the covalent radii, which at a saddle can be a mere contact. Energies count from the surface before the step, with any arriving gas far away. A slab's gap and edges are those of the whole thin slab at its k-points, surface states and underside included, so they aren't the material's own. The dipole is the whole cell's, and is positive where its positive end is on top. The room above a site is the mean distance to the inhibitors' nearest heavy atom from points 1.5, 3 and 4.5 Å above it, each counted up to 6 Å. Positions are those of the precursor and the atoms that hold it, with the vacuum along +z.", "rates": "Rates are by transition-state theory, from each named method's energies on r²SCAN+rVV10's structures, with a value for each temperature. The spread is the range of the methods' logarithms. rev-vdW-DF2 and optB88-vdW are close kin, so their agreement shows little. Gases are ideal, with their translation, rigid rotation, symmetry number and spin. Calculated vibrations are r²SCAN+rVV10's harmonic ones, of the whole molecule and of the surface's light atoms that it engages. A small imaginary one counts as real, and any under 50 cm⁻¹ is raised to that. Estimated vibrations come from a rule of ours, which turns a gas's rigid motions into soft vibrations and is fitted to calculated ones, so their prefactors are only typical ones. On 919 calculated states, most of them outside that fit, it misses the free energy's thermal part by 12% on average (about 13-fold in a rate at 280 °C), and by far more with bulky ligands, so it's shifted to match a like calculated state where there is one. For a bulky precursor that is bonded or reacting on an insulator's layer, that shift instead comes from fits of ours to how tightly its structure is held, made on about 4,000 calculated states. With each face left out in turn, they miss those states' thermal part by 5% on average (about threefold in a rate at 250 °C). They're less sure in the most crowded states, and at a top that is no saddle. Every site is taken to cover 0.2 nm², to match the calculated one, to ignore its neighbours and to trap each molecule that strikes it while it's empty. Desorption follows from that by detailed balance. “At once” marks a constant over kT/h, about 10¹³ s⁻¹, where this theory fails and no spread is given. A reaction's rate is how fast an unreacted site is converted for good, if that were its only reaction. A product can fall back until its by-product leaves, or until a further step uses it up, which is assumed to take a second. Only the time that a site spends unreacted is counted, so a rate can exceed that step's. The rate includes the wait for a molecule, so it can't exceed the collisions, and methods that all reach that limit may still differ on the barrier. Tunnelling, other conformers and a weakly bound molecule's free gliding are left out, so the spread isn't the whole error. These are single steps on an ideal face, and not rates of growth."}, "known_errors": ["A second check judged r²SCAN+rVV10's mean errors by pass marks that we fixed beforehand. Its measurements are mostly of small molecules, and its desorptions mostly of weakly bound ones, near 200 K. The 55 free-energy barriers to desorption from metals were 22% off, mostly too high, which passes, but is no better than guessing one value for all (rev-vdW-DF2 was 30% off, mostly too low, and misses). Without Au and Ag r²SCAN+rVV10's error is 32%, which would miss. The 31 on bare oxides and graphite were 18% off, which passes (rev-vdW-DF2 was 29% off, and misses). The 20 prefactors of desorption were 1.5 decades off, mostly too high, which only just passes, but is no better than guessing one value for all. The 16 free-energy barriers to a first reaction on metals were 26% off, mostly too low, which misses (rev-vdW-DF2 was 26% off, mostly too low, and misses). The 14 free-energy barriers to a layer's decomposition on metals were 51% off, mostly too high, which misses, and is no better than guessing one value for all (rev-vdW-DF2 was 50% off, and misses). The worst was four times too high, in a perfect layer that left its fragments no free site, and 3 more layers gave no value. The 10 chances that a precursor reacts at a collision were 4.2 decades off, too high in 8, which misses, and is no better than guessing one value for all (rev-vdW-DF2 was 4.0 decades off, too high in 8, and misses). About half of those references are our estimates from the dose that saturates a face, whereas the calculation is for its best site. The 12 chances that H₂ or CH₄ reacts at a collision with a metal were 1.6 decades off, too high in 12, which passes (rev-vdW-DF2 was 1.0 decades off, too high in 10, and passes). The 43 full layers' densities were 27% off, which misses. On metals the outcome was right for 42 of 43 molecules that react on heating, and 18 of 27 that leave whole, which misses. Another 5 of its slowest cases hadn't ended. No rate was checked for a precursor of Mo, Ru or Hf, on a native oxide, or for any precursor on a layer.", "The layer is one packing in a small periodic cell, on an ideal slab, and a missing molecule repeats in every cell. A real layer has a range of gaps, and boundaries and dirt, and can spread aside to make room. A co-reactant can also change it, as by hydrolysing a silane's remaining ligands. So these numbers don't say whether a real film grows. No barrier in a layer has been checked against a measurement.", "Forty cases on layers were searched again, from another seed and with twice the effort. In r²SCAN+rVV10, 76 bound states moved by 0.06 eV on average (5% of the binding), and three were lower by 0.2 to 0.9 eV. 126 reactions' tops moved by 0.15 eV (13% of their mean distance from the gas's level): 12 were lower by 0.2 to 1.3 eV, and 14 higher by 0.2 to 1.0. Both searches share their potentials and their rules for sites, and can miss the same path.", "Outside the rates, energies are electronic ones, extrapolated to no smearing, with no zero-point, thermal or entropy terms and no spin–orbit coupling. They hold for this slab and coverage, and the slab's size wasn't varied for this case.", "These are calculated steps on ideal slabs, and no forecast of whether or where a film grows, even where the methods agree. A rule that we built on such steps called 22 of 50 published cases of selective deposition rightly (44%), where always saying “no selectivity” gets 25."], "doubts": ["This is one patch of 1.2 nm² of one glass, whose sites differ from each other and from other patches'."], "run_times": ["annealing of the layer with the learned potential PET-MAD and D3(BJ), 2 runs (149 to 160 atoms): 426 to 686 s each on 16 vCPUs (AMD EPYC, Intel Xeon).", "search for the precursor's poses on the layer with the learned potential PET-MAD and D3(BJ), 2 runs (186 to 197 atoms): 856 to 1,400 s each on 16 vCPUs (AMD EPYC, Intel Xeon).", "search for the precursor's reaction in the layer with the learned potential PET-MAD and D3(BJ), 6 runs (186 to 197 atoms): 2,614 to 5,669 s each on 16 vCPUs (AMD EPYC, Intel Xeon).", "r²SCAN+rVV10 relaxation of a molecule in the DFT code, with the learned potential PET-MAD choosing the steps (37 atoms): 101 s on 16 vCPUs (AMD EPYC).", "r²SCAN+rVV10 single point of a molecule in the DFT code, with a search for lower electronic states (37 atoms): 54 s on 16 vCPUs (AMD EPYC).", "r²SCAN+rVV10 relaxation, with the learned potential PET-MAD choosing the steps, 22 runs (149 to 197 atoms): 47 to 562 s each on 16 vCPUs (AMD EPYC, Intel Xeon).", "anneals by molecular dynamics, and relaxations with a learned potential, and not DFT, 10 runs (186 to 197 atoms): 47 to 146 s each on one shared H100.", "r²SCAN+rVV10 single point, with a search for lower electronic states, 19 runs (149 to 197 atoms): 320 to 434 s each on 16 vCPUs (AMD EPYC, Intel Xeon).", "r²SCAN+rVV10 search for a saddle in the DFT code, with the learned potential PET-MAD choosing the steps, 6 runs (186 to 197 atoms): 185 to 898 s each on 16 vCPUs (AMD EPYC, Intel Xeon).", "r²SCAN+rVV10 relaxation of a molecule in the DFT code, with the learned potential PET-MAD choosing the steps (10 atoms): 20 s on 8 vCPUs (AMD EPYC).", "r²SCAN+rVV10 single point of a molecule in the DFT code, with a search for lower electronic states (10 atoms): 21 s on 8 vCPUs (AMD EPYC).", "rev-vdW-DF2 single point, with a search for lower electronic states, 2 runs (149 to 160 atoms): 88 to 135 s each on 16 vCPUs (AMD EPYC).", "optB88-vdW single point, with a search for lower electronic states, 2 runs (149 to 160 atoms): 91 to 108 s each on 16 vCPUs (AMD EPYC).", "HSE06-D3(BJ) single point, with a search for lower electronic states (160 atoms): 20 s on one H200.", "ωB97M-V single point, with a search for lower electronic states (160 atoms): 49 s on one H200.", "rev-vdW-DF2 single point of a molecule in the DFT code, with a search for lower electronic states (37 atoms): 31 s on 16 vCPUs (AMD EPYC).", "optB88-vdW single point of a molecule in the DFT code, with a search for lower electronic states (37 atoms): 23 s on 16 vCPUs (AMD EPYC).", "HSE06-D3(BJ) single point of a molecule in the DFT code, with a search for lower electronic states (37 atoms): 22 s on one H200.", "ωB97M-V single point of a molecule in the DFT code, with a search for lower electronic states (37 atoms): 55 s on one H200.", "rev-vdW-DF2 single point of a molecule in the DFT code, with a search for lower electronic states (10 atoms): 14 s on 8 vCPUs (AMD EPYC).", "optB88-vdW single point of a molecule in the DFT code, with a search for lower electronic states (10 atoms): 15 s on 8 vCPUs (AMD EPYC).", "HSE06-D3(BJ) single point of a molecule in the DFT code, with a search for lower electronic states (10 atoms): 18 s on 8 vCPUs (AMD EPYC).", "ωB97M-V single point of a molecule in the DFT code, with a search for lower electronic states (10 atoms): 42 s on 8 vCPUs (AMD EPYC).", "rev-vdW-DF2 single points on 8 structures in the DFT code, with a search for lower electronic states (197 atoms): 931 s on 16 vCPUs (AMD EPYC).", "optB88-vdW single points on 8 structures in the DFT code, with a search for lower electronic states (197 atoms): 853 s on 16 vCPUs (AMD EPYC).", "HSE06-D3(BJ) single points on 8 structures in the DFT code, with a search for lower electronic states (197 atoms): 171 s on one H200.", "ωB97M-V single points on 8 structures in the DFT code, with a search for lower electronic states (197 atoms): 432 s on one H200.", "r²SCAN+rVV10 force constants by finite differences in the DFT code, 9 runs (37 to 197 atoms): 297 to 2,273 s each on 16 vCPUs (AMD EPYC).", "HSE06-D3(BJ) single point, with a search for lower electronic states (149 atoms): 24 s on one H100.", "ωB97M-V single point, with a search for lower electronic states (149 atoms): 51 s on one H100.", "rev-vdW-DF2 single points on 9 structures in the DFT code, with a search for lower electronic states (186 atoms): 884 s on 16 vCPUs (AMD EPYC).", "optB88-vdW single points on 9 structures in the DFT code, with a search for lower electronic states (186 atoms): 637 s on 16 vCPUs (AMD EPYC).", "HSE06-D3(BJ) single points on 9 structures in the DFT code, with a search for lower electronic states (186 atoms): 182 s on one H200.", "ωB97M-V single points on 9 structures in the DFT code, with a search for lower electronic states (186 atoms): 441 s on one H200."]}